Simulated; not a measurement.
{"formula": "BaO", "space_group": "Fm-3m", "property": "the optical frequencies, with the atoms that move in each", "method": {"name": "lattice dynamics at Γ, starting from the crystal as relaxed in BEEF-vdW", "program": "VASP 6.6.1", "run_in": "BEEF-vdW", "as_run": ["VASP calculated the vibrations at Γ from displacements in BEEF-vdW, for the relaxed crystal."], "in_general": "The harmonic frequencies at the zone centre of the primitive cell are calculated in the ground state's own method and magnetic order, for a metal or an insulator. They leave out the longitudinal shift, anharmonicity and the rest of the zone, so they can't show that a crystal is stable. Against 15 or more crystals' measurements, r²SCAN's and HSE06's highest frequency was typically 2 or 3% off, more if soft. Our DFT code gives the force constants, or VASP the forces on displaced atoms, from which our own scripts take them. The scripts impose the crystal's symmetry and the acoustic sum rule, and find the modes."}, "notes": ["VASP calculated the vibrations at Γ from displacements in BEEF-vdW, for the relaxed crystal."], "structure": {"cell": {"a": 5.603}, "sites": [["Ba", "4a", 0, 0, 0], ["O", "4b", 0.5, 0.5, 0.5]], "relaxed_in": "BEEF-vdW", "starting_structure": "a measured one from the Crystallography Open Database"}, "values": {"lowest_optical_vibration_at_Γ_in_cm⁻¹": 93, "highest_vibration_at_Γ_without_the_longitudinal_shift_in_cm⁻¹": 93}, "notes_on_the_results": {"notes": ["Optical vibrations at Γ in cm⁻¹: 93 (×3). Its kinetic energy is 90% O and 10% Ba. In a polar crystal these are the transverse frequencies.", "Each element's frequency in cm⁻¹, if one of its atoms moved in every primitive cell, all in step, with the other atoms held, as a root mean square over sites and directions: Ba 30 and O 88. That leaves out the forces between an atom and its own copies, the nearest 4.0 Å away, so an atom that moved alone could be far faster. The root mean square of all the frequencies at Γ, with the three acoustic ones as zero, is 66 cm⁻¹."]}, "run_times": {"this_calculation": ["VASP, BEEF-vdW forces in one displaced cell for Γ phonons, 2 runs (2 atoms, 7×7×7 k-mesh): 25 to 48 s each on 16 vCPUs (AMD EPYC)."]}}